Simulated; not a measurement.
{"formula": "La2MgO2Se2", "space_group": "P-4m2", "property": "lattice thermal conductivity", "of": {"temperature_K": 300}, "method": {"name": "the phonons' Boltzmann equation with three-phonon, four-phonon and isotope scattering, and wave-like tunnelling between branches, on forces from r²SCAN", "program": "The DFT code, phono3py 4.13 and FourPhonon 1.3, with our own scripts for the force constants", "known_error": "In our test of r²SCAN near 300 K on 44 crystals that are bonded in three dimensions, it lay typically 13% above single crystals' measured values and 50% above polycrystals', and one in ten was off by a factor of 2."}, "notes": ["The crystal is taken as perfectly ordered, and any mixing of its elements on one kind of site, as in a solid solution, would usually lower the conductivity, and greatly if their masses differ widely.", "The conductivity is a mean over directions, for the perfect lattice as it is at 0 K, whether or not that survives to this temperature.", "The force constants were fitted to the forces in 148 randomly displaced supercells, with Born charges found by perturbation theory with r²SCAN.", "The strongest bonds set the cubic forces' share, which says little of a loosely held atom.", "The carriers' medians are weighted by the heat that each mode carries, and that of the free path needn't be the product of the other two. These medians follow whichever modes still carry the heat, so more scattering can raise them.", "The carriers' speed along a direction is only its part that way, and the figures that name no direction are of the mean.", "Branches are counted from the lowest at each wavevector.", "The phonons' mesh has 1,575 wavevectors, and a listed mode's share of the heat is that of all its equivalent wavevectors together. The modes nearest Γ also stand for the longer waves that the mesh misses, so their shares, and those of the lowest frequencies, depend on the mesh.", "Tunnelling between branches is in the conductivity, and is left out of the shares of the heat and of the medians.", "The grains' walls are taken to scatter every phonon. The values by axis within one grain include tunnelling.", "Wavevectors q are in the reciprocal axes of the conventional cell.", "The remaining notes are on the crystal's structure and ground state.", "The gap in r²SCAN is typically 20 to 30% too narrow, by our tests."], "caution": "Some of these results are doubtful; see the notes after them.", "structure": {"cell": {"a": 4.05, "c": 9.328}, "sites": [["La", "2g", 0, 0.5, 0.3675], ["Mg", "1a", 0, 0, 0], ["O", "1c", 0.5, 0.5, 0.5], ["O", "1d", 0, 0, 0.5], ["Se", "2g", 0, 0.5, 0.825]], "relaxed_in": "r²SCAN", "starting_structure": "a calculated one, made by putting other elements into a structure from the Materials Project or the Crystallography Open Database and relaxing it with the learned potential PET-OMat"}, "values": {"conductivity_W_per_m_K": 7.0, "conductivity_by_axis_W_per_m_K": {"a": 9.1, "b": 9.1, "c": 2.7}, "isotopically_pure_conductivity_W_per_m_K": 7.2, "conductivity_in_100_nm_grains_W_per_m_K": 5.0, "conductivity_by_axis_within_one_100_nm_grain_W_per_m_K": {"a": 6.8, "b": 6.8, "c": 1.4}, "frequency_below_which_heat_is_carried_in_100_nm_grains_cm-1": {"50%": 86, "90%": 349}, "percent_of_heat_by_the_lowest_three_branches_in_100_nm_grains": 53, "lattice_thermal_diffusivity_mm2_per_s": 4.1, "isochoric_heat_capacity_MJ_per_m3_K": 1.7, "heat_carriers": {"median_free_path_nm": 20, "median_speed_km_per_s": 2.2, "median_lifetime_ps": 9.9, "percent_of_heat_capacity_that_carries_half_the_heat": 4.8}, "heat_carriers_along_the_best_direction": {"median_speed_km_per_s": 1.7, "median_lifetime_ps": 8.8, "percent_of_heat_capacity_that_carries_half_the_heat": 4.4}, "heat_carriers_along_the_worst_direction": {"median_speed_km_per_s": 1.9, "median_lifetime_ps": 40, "percent_of_heat_capacity_that_carries_half_the_heat": 0.19}, "frequency_below_which_heat_is_carried_cm-1": {"50%": 71, "90%": 331}, "percent_of_heat_by_frequency_cm-1": {"0 to 50": 33, "50 to 100": 39, "100 to 150": 12, "150 to 200": 2, "200 to 250": 0, "250 to 300": 1, "300 to 350": 5, "350 to 400": 5, "over 400": 3}, "percent_of_heat_by_branch": {"1": 20, "2": 22, "3": 21, "4": 6, "5": 4, "6": 3, "7 to 21": 24}, "modes_that_carry_the_most_heat": [{"branch": 3, "at": "q = (1/15, 0, 0)", "equivalent_wavevectors": 4, "frequency_cm-1": 28, "speed_km_per_s": 5.0, "lifetime_ps": 84, "percent_of_heat": 4.1}, {"branch": 1, "at": "q = (1/15, 0, 1/7)", "equivalent_wavevectors": 8, "frequency_cm-1": 19, "speed_km_per_s": 2.5, "lifetime_ps": 140, "percent_of_heat": 2.9}, {"branch": 3, "at": "q = (0, 0, 1/7)", "equivalent_wavevectors": 2, "frequency_cm-1": 21, "speed_km_per_s": 4.1, "lifetime_ps": 130, "percent_of_heat": 1.8}, {"branch": 3, "at": "q = (1/15, 0, 1/7)", "equivalent_wavevectors": 8, "frequency_cm-1": 34, "speed_km_per_s": 4.5, "lifetime_ps": 24, "percent_of_heat": 1.5}, {"branch": 2, "at": "q = (1/15, 1/15, 0)", "equivalent_wavevectors": 4, "frequency_cm-1": 25, "speed_km_per_s": 3.1, "lifetime_ps": 95, "percent_of_heat": 1.5}, {"branch": 2, "at": "q = (2/15, 1/15, 1/7)", "equivalent_wavevectors": 16, "frequency_cm-1": 38, "speed_km_per_s": 2.9, "lifetime_ps": 28, "percent_of_heat": 1.1}, {"branch": 2, "at": "q = (1/15, 1/15, 1/7)", "equivalent_wavevectors": 8, "frequency_cm-1": 28, "speed_km_per_s": 2.9, "lifetime_ps": 42, "percent_of_heat": 1.0}, {"branch": 3, "at": "q = (1/15, 1/15, 1/7)", "equivalent_wavevectors": 8, "frequency_cm-1": 42, "speed_km_per_s": 4.1, "lifetime_ps": 21, "percent_of_heat": 1.0}], "heat_capacity_weighted_anharmonic_linewidth_percent_of_frequency": 1.4, "cubic_forces_at_classical_thermal_displacements_percent_of_harmonic": 16, "four_phonon_percent_of_heat_carrying_phonons_scattering": 8, "tunnelling_percent_of_conductivity": 1}, "ground_state": {"method": "r²SCAN", "program": "dft", "energy_above_hull_meV_per_atom": 53, "magnetic_order": "none"}, "notes_on_the_results": {"notes": ["The conductivity would be 10% higher without four-phonon scattering, and 7% lower in the relaxation-time approximation.", "Our own correction for the longest sound waves, which phono3py's mesh samples poorly, gives 7% of the conductivity.", "By the fitted force constants, the lowest optical mode at Γ is 70 cm⁻¹, moving the atoms mostly perpendicular to c, with 52% of its kinetic energy on Se, 34% on La and 12% on Mg; and the lowest mode of the waves that double the cell, at Z, is 34 cm⁻¹, moving the atoms mostly perpendicular to c, with 81% of its kinetic energy on La and 10% on Se. Under 40 cm⁻¹ the fit can be off by tens of cm⁻¹, and can hide a weak instability. A mode can be low because its atoms are heavy, so these shares needn't show which atom is held most loosely.", "A separate calculation of its harmonic spectrum, by frozen waves, found no imaginary mode at its own wavevectors."]}, "run_times": {"this_property": ["Drawing of randomly displaced supercells: 1 s on 4 vCPUs (AMD EPYC).", "r²SCAN single point, 152 runs: from 9 s (21 atoms, 6 k-points) to 31 s (35 atoms, 2×2×2 k-mesh) on 4 vCPUs (AMD EPYC), summing to 55 min.", "r²SCAN DFPT permittivity and Born charges with their ground state (7 atoms, 64 k-points, further k-points of its own for the field's response): 19 s on 4 vCPUs (AMD EPYC 9R45).", "phono3py and FourPhonon, phonon Boltzmann transport with three-phonon scattering and randomly sampled four-phonon processes, after a fit of force constants to given forces (7 atoms, 1,575 three-phonon q-points): 3.1 min on 16 vCPUs (AMD EPYC).", "Together these used 4.5 vCPU-hours."]}}